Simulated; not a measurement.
{"formula": "Cd2FeSbO6", "space_group": "R3", "property": "magnetic ground state among collinear orders", "method": {"name": "r²SCAN+U (U = 2.5 eV on Fe)", "program": "dft", "known_error": "On oxides and halides with a U in our tests, it told rightly whether a magnet has a net moment or is an antiferromagnet in 158 of 184, missed measured ordered moments by 0.3 μB on average, and gave an order to 10 of 11 that really have none. Its competing phases and elements may have used any of our builds. Put on one zero, their energies agreed within 0.13 meV per atom in nine of ten, but about one magnetic run in fifty ended in another state."}, "notes": ["The moments are spins alone, and a site's is that within a sphere whose radius is about 0.4 of its atom's shortest bond.", "A label such as O1 counts that element's sites, in the structure's order.", "The values with spin–orbit coupling rest on a further run, with no atom moved and the spins started along c. All the others leave it out.", "In our tests on oxides, the gap in r²SCAN with a U missed measured ones by 0.5 eV on average, and was about as often too wide as too narrow."], "caution": "Some of these results are doubtful; see the notes after them.", "values": {"magnetic_order": "antiferromagnetic", "kind_of_order_is_decided_in_this_method": true, "net_moment_μB_per_formula_unit": 0.0, "site_moments_μB": {"Fe": [3.99, -3.99], "O1": [0.08, -0.08], "O2": [0.1, -0.1]}, "with_spin_orbit": {"sizes_of_spin_moments_μB": {"Fe": 3.98}}, "without_it_on_the_same_k_points": {"sizes_of_spin_moments_μB": {"Fe": 3.99}}, "list_of_orders": [{"order": "the ground state's order (spins opposed in 2/3 of the Fe–Fe pairs at 5.36 Å and 2/3 at 5.86 Å)", "energy_meV_per_magnetic_atom": -6.4}, {"order": "spins opposed in 2/3 of the Fe–Fe pairs at 5.36 Å and 1/3 at 5.86 Å", "energy_meV_per_magnetic_atom": -5.9}, {"order": "spins opposed in none of the Fe–Fe pairs at 5.36 Å and all at 5.86 Å", "energy_meV_per_magnetic_atom": -1.1}, {"order": "parallel spins", "energy_meV_per_magnetic_atom": 0}]}, "structure": {"cell": {"a": 5.355, "c": 14.949}, "sites": [["Cd", "3a", 0, 0, 0], ["Cd", "3a", 0, 0, 0.2687], ["Fe", "3a", 0, 0, 0.4789], ["Sb", "3a", 0, 0, 0.7892], ["O", "9b", 0.0103, 0.623, 0.0563], ["O", "9b", 0.0544, 0.3557, 0.5394]], "relaxed_in": "r²SCAN+U (U = 2.5 eV on Fe)", "starting_structure": "a calculated one, made by putting other elements into a structure from the Materials Project or the Crystallography Open Database and relaxing it with the learned potential PET-OMat"}, "ground_state": {"method": "r²SCAN+U", "program": "dft", "energy_above_hull_meV_per_atom": 0}, "notes_on_the_results": {"notes": ["By their coarse meshes of k-points, the list's energies can be several meV off.", "Spins are opposed in 2/3 of the Fe–Fe pairs at 5.36 Å and in 2/3 at 5.86 Å. The spins form alternating (012) layers, 3.9 Å apart.", "This is the lowest state found from five collinear starts. The list's distances and energies, per Fe, are from rougher runs with fewer k-points, on the structure relaxed from parallel spins. With the full k-points, and relaxed only where that promised a gain, this state lies 6.3 meV per Fe below parallel spins. Relaxing this order promised next to no gain, so its structure is the one to which the parallel start relaxed. The list leaves out the state without moments, which lies at +2915."]}}